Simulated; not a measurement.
{"formula": "CmI2Cl", "space_group": "C2/m", "property": "band gap", "method": {"name": "HSE06, without phonons or spin–orbit coupling, but for the values that name the coupling", "program": "dft", "known_error": "We have no test on such magnets, and in our tests on four magnetic dioxides of actinides HSE06 missed the measured gap by 0.3 eV on average."}, "notes": ["That is with the moments along c, and is only an estimate, since a magnet's band edges may be other states in the two methods.", "Coordinates of k are in the reciprocal axes of the conventional cell.", "The remaining notes are on the crystal's structure and ground state.", "Nearly all the compounds of Cm from which the hull is built are copies of like elements' compounds, so a missing competing phase is likelier than usual.", "r²SCAN+rVV10 can choose the wrong magnetic order, or give one to a crystal that really has none."], "structure": {"cell": {"a": 7.659, "b": 12.623, "c": 7.291, "beta": 108.99}, "sites": [["Cm", "4g", 0, 0.1617, 0], ["I", "8j", 0.2491, 0.1672, 0.7434], ["Cl", "4i", 0.1924, 0, 0.219]], "relaxed_in": "r²SCAN+rVV10", "starting_structure": "a guess, made by putting other elements into another crystal's structure, with its cell estimated from like compounds, by learned potentials and a fit to DFT's volumes"}, "values": {"band_gap_eV": 3.87, "gap_type": "indirect", "valence_top_at": "zone-boundary point k = (0, 1, 0)", "conduction_bottom_at": "zone-boundary point k = (0.5, 0.5, −0.5)", "least_direct_gap_eV": 4.03, "least_direct_gap_at": "zone-boundary point k = (0, 1, 0)", "band_gap_with_spin_orbit_eV": 3.53}, "ground_state": {"method": "r²SCAN+rVV10", "program": "dft", "energy_above_hull_meV_per_atom": 57, "band_gap_eV": 2.75, "band_gap_with_spin_orbit_eV": 2.41, "magnetic_order": "antiferromagnetic"}, "notes_on_the_results": {"notes": ["The gap with spin–orbit coupling is HSE06's, less the 0.34 eV that the coupling takes from the gap in r²SCAN+rVV10 on this structure."]}, "run_times": {"this_property": ["HSE06 single point with band energies (8 atoms, 3×3×3 k-mesh, bands at 7 k-points, spin-polarised): 2.2 min on 16 vCPUs (AMD EPYC)."]}}